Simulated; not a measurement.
{"formula": "Mg2PdPt5", "space_group": "Pbam", "property": "Bader charges", "method": {"name": "r²SCAN, with Bader's analysis of the density", "program": "our DFT code", "known_error": "In our tests on over 100 crystals, our DFT code's and VASP's mean charges of an element differed by 0.01 e in the median, and by about 0.3 e at most, in perchlorates, where our DFT code's match a calculation with all the electrons."}, "notes": ["Sites are numbered by element in the order of the structure's list, and are given only where an element's atoms differ by 0.05 e or more.", "A Bader charge is not an oxidation state: in a salt it's usually smaller, and in an alloy it also counts how the atoms share the space.", "Our own script averages the atoms' charges, and gives any maximum of the density on a bond between two like atoms of a non-metal or metalloid to those atoms.", "Electrons between the atoms, as in an electride, count as an atom's unless the density has a maximum there.", "The values leave out spin–orbit coupling."], "structure": {"cell": {"a": 5.557, "b": 11.108, "c": 3.932}, "sites": [["Mg", "4g", 0.2441, 0.1236, 0], ["Pd", "2b", 0, 0, 0.5], ["Pt", "2d", 0, 0.5, 0.5], ["Pt", "4g", 0.245, 0.3736, 0], ["Pt", "4h", 0.0084, 0.7491, 0.5]], "relaxed_in": "r²SCAN", "starting_structure": "a calculated one from the Alexandria database"}, "values": {"mean_charges_e": {"Mg": 1.66, "Pd": -0.31, "Pt": -0.6}, "charges_of_unlike_sites_e": {"Pt1": -0.61, "Pt2": -0.63, "Pt3": -0.58}, "mean_basin_volumes_Å3": {"Mg": 5.0, "Pd": 16.6, "Pt": 19.0}}, "ground_state": {"method": "r²SCAN", "program": "our DFT code", "energy_above_hull_meV_per_atom": 1, "magnetic_order": "none"}, "run_times": {"this_property": ["Our DFT code, r²SCAN single point with Bader charges (16 atoms, 378 k-points): 39 s on 16 vCPUs (Intel Xeon)."]}}